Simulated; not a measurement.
{"formula": "GaAs", "space_group": "F-43m", "property": "point defect", "of": {"defect": "W on Ga's site"}, "method": {"name": "DD-RSH-CAM supercell at one k-point, with the atoms relaxed from where r²SCAN left them after a search in PBEsol, and corrected for its size, with r²SCAN's changes of energy in a larger supercell of 128 atoms", "program": "VASP 6.6.1, with our DFT code for the band gap and the permittivities, and pydefect 0.10.1 for the correction", "known_error": "Only four levels of V to Ni in semiconductors were checked, which were 0.5 eV from measured ones on average and up to 1.2; those tests had no larger supercell, no relaxation in the hybrid and no 4d or 5d guest. This method failed a later check on impurities of many sorts, though it would have passed without the cases in Ge. It missed 6 of 24 measured levels, and we allowed at most a fifth. With each missed one put at a band edge, it was off by 19% of the gap on average, and a guess of mid-gap by 28%. That leaves out 82 more, which it hadn't settled or hadn't been run for. Of the 17 in hosts other than Ge it missed 3, and was off by 14%, against that guess's 25%."}, "notes": ["Where W has a partly filled d or f shell, its levels are less sure, since its starting structures and spins come from semilocal functionals, and a hybrid too can misplace such a shell.", "Each charge's spin was chosen at a k-point that splits degenerate levels, and in PBEsol unless another came close there, so a higher one may be the true one. Only the nearest neighbours are listed, so longer bonds may be left out.", "Spin–orbit coupling is left out, though it is strong in the 5d shell of W, so any level or spin that involves that shell is less sure."], "caution": "Some of these results are doubtful; see the notes after them.", "structure": {"cell": {"a": 5.666}, "sites": [["Ga", "4a", 0, 0, 0], ["As", "4c", 0.25, 0.25, 0.25]], "relaxed_in": "r²SCAN", "starting_structure": "a measured one from the Crystallography Open Database"}, "values": {"host_band_gap_eV": 1.53, "stable_charges": [1, 0, -1], "transition_levels": [{"charges": "+1/0", "above_valence_band_eV": 1.02, "below_conduction_band_eV": 0.51}, {"charges": "0/-1", "above_valence_band_eV": 1.38, "below_conduction_band_eV": 0.15}], "capture_of_a_carrier": {"charge_before": 0, "captures": "hole", "zero_phonon_line_eV": 1.02, "relaxation_energy_eV": 0.11, "mean_phonon_energy_meV": null, "huang_rhys_factor": null, "classical_barrier_to_nonradiative_capture_eV": null, "emission_peak_if_radiative_eV": 0.91, "emission_width_at_300_K_eV": 0.18}}, "ground_state": {"method": "r²SCAN", "program": "our DFT code", "energy_above_hull_meV_per_atom": 0, "magnetic_order": "none"}, "notes_on_the_results": {"notes": ["Charges from +3 to −3 were calculated, in a supercell of 54 atoms whose images lie 12.0 Å apart. There, at one mean-value k-point, away from Γ, VASP relaxed 25 defect structures with PBEsol, and then, with r²SCAN, the best at each charge that the defect held. A relaxation stops, often at its first step in the second functional, once it is predicted to gain under 4 meV more in the first or 8 meV in the second, and that gain is counted. One that runs out of steps may have up to 50 meV left. The size correction (after Kumagai and Oba) uses a static permittivity of 13.6.", "VASP then relaxed the perfect cell and seven of the defect's structures in DD-RSH-CAM, on the same lattice. The perfect cell's atoms hardly moved. The valence-band top is the perfect cell's highest level, moved by r²SCAN's step from its k-point to the true top, and the gap of 1.5 eV is DD-RSH-CAM's by our DFT code. DD-RSH-CAM's share of exact exchange falls from 100% at short range to 9% at long range, which is the inverse of the crystal's electronic permittivity, and is half way between at 0.4 Å.", "With r²SCAN, VASP also relaxed the states that are stable or nearly so in a larger supercell, of 128 atoms whose images lie 16.0 Å apart, and corrected them likewise. That changed their energies by −0.08 eV at +1, −0.05 eV at 0 and −0.09 eV at −1. DD-RSH-CAM wasn't run in that cell, and its energies at those charges are given the same changes.", "As the Fermi level rises through the gap, the defect's charge goes from +1 to 0, then −1. (+1/0) lies 1.02 eV above the valence-band top and 0.51 eV below the conduction-band bottom. (0/−1) lies 1.38 eV above the valence-band top and 0.15 eV below the conduction-band bottom.", "Counting from the valence-band top, the study from r²SCAN's energies, in HSE06's gap of 1.4 eV, has (+1/0) at 0.88 eV; (0/−1) at 1.22 eV. That puts (+1/0) 0.47 eV and (0/−1) 0.14 eV below HSE06's conduction-band bottom.", "At a charge of +1, with two unpaired electrons and 82% of the atoms' spin on one W, it has 4 As at 2.45 Å, where Ga had 4 As at 2.45 Å. At a charge of 0, with one unpaired electron and 83% of the atoms' spin on one W, it has 4 As at 2.43 Å, where Ga had 4 As at 2.45 Å. At a charge of −1, it has 4 As at 2.39 to 2.42 Å, where Ga had 4 As at 2.45 Å.", "The defect's own relaxation in DD-RSH-CAM gained 0.02 eV at +3, 0.02 eV at +2, 0.02 eV at +1, 0.01 eV at 0, 0.02 eV at −1, 0.01 eV at −2 and 0.01 eV at −3.", "At a charge of 0 the defect can capture a hole from the valence-band top, which frees 1.02 eV. The atoms then move, by 1.5 amu^½ Å in mass-weighted distance, and give 0.11 eV to phonons, so the emission peaks at 0.91 eV. Of that relaxation, 0.03 eV is the correction for the cell's size, mostly for the ions' polarisation beyond it. The motion and its forces are only those within the cell. They relax too little within the cell for the phonons' energy to be told from noise, but by a classical estimate the band is 0.18 eV wide at half its height at 300 K. As it came, that energy is 24 meV, for a Huang–Rhys factor of 4.6, which is only for information. The two states' parabolas cross 1.8 eV up, which is the classical barrier to capture without light. Any error in DD-RSH-CAM's gap passes into these energies. This isn't the light of a transition within W's own d or f shells, which wasn't calculated. With so little relaxation the barrier can't be told from noise either. This hybrid's light wasn't checked against measurement.", "In r²SCAN another spin lay about as low at a charge of 0 and −1. The hybrid may not have been run with that spin, so such a charge may be more stable than it seems here.", "The functionals r²SCAN, HSE06 and DD-RSH-CAM agree that this defect can turn positive (a donor level) or negative (an acceptor level), and that it is stable at a charge of +1, 0 and −1. A level counts here however deep it is, and needn't dope the crystal. Of the levels that can be compared, (0/−1) differs most: r²SCAN, HSE06 and DD-RSH-CAM put it 90%, 100% and 90% of the way up their gaps, and differ by 10% of the gap. These results aren't independent: each hybrid starts from r²SCAN's structures and spins and tries no other charge, and r²SCAN takes HSE06's band edges.", "Across a series of dopants on Ga's site in this crystal, r²SCAN, HSE06 and DD-RSH-CAM mostly agree on the trend of the levels that all three give as values. Among 19 dopants, 142 pairs of those levels have the same charges and lie at least 5% of the gap apart in some functional, and all three put 128 of these pairs in the same order. That leaves out any level that one of them doesn't settle, on which they may agree less. On whether a dopant can turn positive, negative, both or neither anywhere in the gap, they agree for 26 of the 29 whose stable charges all three give.", "The remaining notes are on the crystal's structure and ground state.", "At its size, the gap in r²SCAN is typically 20 to 40% too narrow, by our tests, and can be under half the real one."]}, "run_times": {"this_property": ["Our DFT code, r²SCAN DFPT permittivity and Born charges with their ground state (2 atoms, 8×8×8 k-mesh, further k-points of its own for the field's response): 8 s on 4 vCPUs (Intel Xeon).", "Our DFT code, RPA@r²SCAN dielectric matrix at one q-point with its ground state (2 atoms, 2×2×2 k-mesh, 408 empty bands, 150 eV screening cutoff): 3 s on 4 vCPUs (Intel Xeon).", "Our DFT code, DD-RSH-CAM single point (2 atoms, 7×7×7 k-mesh): 7 s on 16 vCPUs (Intel Xeon).", "Our DFT code, DD-RSH-CAM's screened stand-in single point with band energies (2 atoms, 7×7×7 k-mesh, bands at 1 k-point): 9 s on 16 vCPUs (Intel Xeon).", "Our DFT code, r²SCAN single point (2 atoms, 6×6×6 k-mesh): 3 s on 4 vCPUs (AMD EPYC).", "Our DFT code, HSE06 single point with band energies (2 atoms, 7×7×7 k-mesh, bands at 1 k-point): 8 s on 16 vCPUs (AMD EPYC).", "Our DFT code, r²SCAN single point with band energies (2 atoms, 7×7×7 k-mesh, bands at 4 k-points): 4 s on 4 vCPUs (AMD EPYC).", "Our DFT code, r²SCAN DFPT Γ-point phonons, permittivity and Born charges with their ground state (2 atoms, 8×8×8 k-mesh, further k-points of its own for the field's response): 16 s on 4 vCPUs (Intel Xeon).", "pydefect, finite-size charge corrections, 39 runs: 1 to 3 s each on 4 vCPUs (AMD EPYC), summing to 77 s.", "Its runs, timed or not, include those on the perfect crystal, and the semilocal search for the defect's structures."]}}